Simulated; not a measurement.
{"formula": "CoRh2O4", "space_group": "Fd-3m", "property": "surface energy and band edges", "of": {"face": "(1 0 0)", "terminations": ["2 O, with 2 Rh at 0.08 Å beneath it as cut", "Co, with 2 O at 0.98 Å beneath it as cut"]}, "method": {"name": "r²SCAN+U (U = 2.3 eV on Co) on a slab", "program": "dft"}, "notes": ["The cut breaks 11.0 Rh–O (2.05 Å) and 5.5 Co–O (1.99 Å) bonds per nm², for the two new faces together.", "The slab's two sides differ, so its energy and stress are their means, and any pair of numbers is in the order of the terminations.", "With a U, the d or f electrons at a face may have several states, and no other was sought.", "The slab is bare and stoichiometric. A learned potential (PET-OMat) chose its cut.", "The remaining notes are on the crystal's structure and ground state.", "In our tests on oxides, the gap in r²SCAN with a U missed measured ones by 0.5 eV on average, and was about as often too wide as too narrow.", "r²SCAN+U can choose the wrong magnetic order, or give one to a crystal that really has none."], "caution": "Some of these results are doubtful; see the notes after them.", "structure": {"origin_choice": 2, "cell": {"a": 8.528}, "sites": [["Co", "8a", 0.125, 0.125, 0.125], ["Rh", "16d", 0.5, 0.5, 0.5], ["O", "32e", 0.26, 0.26, 0.26]], "relaxed_in": "r²SCAN+U (U = 2.3 eV on Co)", "starting_structure": "a calculated one from the Materials Project", "slab": {"atoms": 70, "thickness_A": 21.3, "surface_cell": {"a": 6.03, "b": 6.03, "gamma": 90.0}}}, "values": {"mean_surface_energy_J_per_m2": null, "ionisation_energy_eV": null, "electron_affinity_eV": null}, "ground_state": {"method": "r²SCAN+U", "program": "dft", "energy_above_hull_meV_per_atom": 0, "magnetic_order": "antiferromagnetic"}, "notes_on_the_results": {"notes": ["As cut, the slab has an electric field inside, from a polar cut or from charge that passes between its sides, and it wasn't relaxed. Another termination of this face needn't have one. Such a field tilts a slab's levels, and makes its energy depend on its thickness. So its figures are unreliable, and none is given as a value."], "on_the_method": {"known_error": "None applies, since it gives no value."}}, "run_times": {"this_property": ["The learned potential PET-OMat, first guess at the structure, which DFT may not use (14 atoms): 7 s on 4 vCPUs (AMD EPYC).", "The learned potential PET-OMat, screening and relaxations of candidate slabs, 4 runs: from 59 s (at most 96 atoms, 1 face) to 5.5 min (at most 96 atoms, 7 faces) on 16 vCPUs (AMD EPYC), summing to 13 min.", "r²SCAN+U single point, 25 runs (spin-polarised): from 41 s (42 atoms, 16 k-points, cell with vacuum) to 31 min (84 atoms, 81 k-points, cell with vacuum) on 16 vCPUs (AMD EPYC), summing to 3.3 h.", "r²SCAN+U single point, 6 runs (spin-polarised): from 25 s (14 atoms, 80 k-points) to 78 s (28 atoms, 48 k-points) on 4 vCPUs (AMD EPYC), summing to 4.5 min.", "r²SCAN+U single point (84 atoms, 54 k-points, spin-polarised, cell with vacuum): 12 min on 32 vCPUs (AMD EPYC).", "r²SCAN+U relaxation in a fixed cell, 18 runs (spin-polarised): from 20 s (14 atoms, 80 k-points, 5 steps) to 32 min (70 atoms, 36 k-points, cell with vacuum, 5 steps) on 16 vCPUs (AMD EPYC), summing to 2.4 h.", "r²SCAN+U relaxation in a fixed cell, 2 runs (84 atoms, spin-polarised, cell with vacuum): 12 min (24 k-points, 5 steps) and 18 min (25 k-points, 4 steps) on 32 vCPUs (AMD EPYC).", "HSE06 single point (14 atoms, 4×4×4 k-mesh, spin-polarised): 30 s on 16 vCPUs (AMD EPYC).", "r²SCAN+U single point with band energies (14 atoms, 4×4×4 k-mesh, bands at 1 k-point, spin-polarised): 12 s on 4 vCPUs (AMD EPYC).", "HSE06 single point, with its SCF unconverged, 4 runs (spin-polarised, cell with vacuum): from 17 min to 47 min (both of those: 42 atoms, 16 k-points) on 16 vCPUs (AMD EPYC), summing to 1.7 h.", "r²SCAN+U relaxation in a fixed cell, with its SCF unconverged (84 atoms, 6 k-points, spin-polarised, cell with vacuum): 36 min on 16 vCPUs (Intel Xeon).", "r²SCAN+U relaxation in a fixed cell, unfinished (84 atoms, 6 k-points, spin-polarised, cell with vacuum): 5.0 h on 32 vCPUs (AMD EPYC).", "HSE06 single point, unfinished, 2 runs (56 atoms, 8 k-points, spin-polarised, cell with vacuum): 6.7 h each on 16 vCPUs (AMD EPYC).", "Together these used 527 vCPU-hours.", "These runs were for 7 cuts of its faces together."]}}